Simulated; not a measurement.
{"property": "core-level binding energies and their shifts (XPS)", "surface": "Ir(111), with a quarter layer of O in fcc hollows (2×2)", "species": "SF4 (sulfur tetrafluoride), after a reaction on the surface. It is split into F2OS (with O from the slab, bonded to the surface's Ir) and 2 × F (bonded to the surface's Ir). Within the adsorbate 2 S–F bonds opened. Within the slab 3 Ir–O bonds opened.", "structure_from": "r²SCAN+rVV10 in our DFT code relaxed it, after a search with a learned potential. That search was for the whole adsorbate and met this product on the way, so other products may lie lower, and the barrier to it wasn't calculated. In that functional it lies at -2.18 eV from the clean slab and the free adsorbate.", "series": ["Core levels of the products of the adsorption of fluorinating gases on Ir(111), with a quarter layer of O in fcc hollows (2×2), changing the gas", "Core levels of the products of the adsorption of compounds of S on Ir(111), with a quarter layer of O in fcc hollows (2×2), changing the ligands", "Core levels of the products of the adsorption of the compounds MF4 on Ir(111), with a quarter layer of O in fcc hollows (2×2), changing the central atom M"], "slab": "The slab was cut from the bulk crystal, with 4 atomic layers. The lowest 2 are held at the bulk's places. Here its cell has 64 Ir, 4 O, S and 4 F in all, on 1.02 nm², which makes 0.98 of the added species per nm².", "definition": "A binding energy is the energy that takes one electron out of that atom's core shell, with the other electrons relaxed and the nuclei held, as in the main line of an X-ray photoelectron spectrum (XPS). It counts from the Fermi level. For a shift from a gas, the clean face's work function is added. A shift is this line less the other, so that a positive one is a higher binding energy. Its initial-state part is the change in the depth of the shell's Kohn–Sham level without a hole, and its final-state part is the rest, which is negative where the hole is better screened. Satellites, multiplets and vibrations are left out.", "method": "Plane-wave PAW DFT in VASP 6.6.1, in r²SCAN, RPBE and PBEsol, all on that one structure, with a cutoff of 450 eV, real-space projectors, Gaussian smearing of 0.15 eV, a shifted 3×3 mesh, and the Coulomb kernel cut off across the vacuum. The PAW files are Ir, O, S_GW and F. Each energy is the difference of two self-consistent total energies, with and without the hole (ΔSCF). The hole is spherical and has no spin, and the rest of the core is frozen. The runs have no spin. The electron goes to the Fermi level. Our own classical correction, for a charge and its mirror image with the calculated dipole, takes out the repulsion of the hole's periodic images. Charges are Bader's, from critic2, and count the hole's own. They're only a rough guide to a shift, since a hole makes its atom's basin swell, and the border between two atoms of one element moves easily. So a species' gain of Bader electrons overstates what the hole draws from the slab, most of all where its atom is bonded to the surface. A bond here is a distance within about 0.4 Å of the sum of two covalent radii.", "scale": "The calculation gives only differences, so each functional is made to match one measured line of each element, which no shift depends on: S 2p3/2 at 170.2 eV in H2S gas (as given by Jolly, 1980); F 1s at 694.31 eV in HF gas (as given by Beach, 1985); Ir 4f7/2 at 60.8 eV from the Fermi level in iridium (as given by the X-Ray Data Booklet); O 1s at 539.9 eV in H2O gas (as given by Ozaki et al., 2016).", "known_errors": "Our lab check was on faces of metals, clean and with atoms or small molecules. r²SCAN missed 19 measured shifts of the substrate's own top atoms by 0.07 eV on average, or 20% of their mean size (RPBE by 0.06 eV and PBEsol by 0.06 eV), and by 0.1 at most, and had the right sign in 15 of the 15 of 0.2 eV or more. It missed 34 binding energies by 0.20 eV on average, or 0.05% (RPBE by 0.26 eV and PBEsol by 0.27 eV), and by 0.7 at most. In a change of those from one species or surface to another it missed by 0.29 eV, or 23% of the changes' mean size. That met our own marks. It had no case like this one, with such a species on this sort of substrate, so these values' errors may be larger. On the molecules by which we chose the PAW files, r²SCAN's shifts differed on average from those of all-electron PySCF, whose whole core relaxes, by 0.29 eV for S (6%; 6 molecules; 0.05 eV in the final-state part alone), 0.03 eV for F (3%; 8 molecules; 0.01 eV in the final-state part alone) and 0.03 eV for O (2%; 8 molecules; 0.05 eV in the final-state part alone). No all-electron calculation has tested the frozen core of Ir. In tests on Al, Cu or Ru, a line moved by 0.02 eV on average and 0.07 at most with the holes twice as far apart, at the same coverage (6 holes, in PBEsol); by 0.01 eV on average and 0.02 at most with a finer k-mesh (6 holes, in PBEsol); by 0.04 eV on average and 0.14 at most with a cutoff of 600 eV and exact projectors (6 holes, in r²SCAN). At the top of a tall species the holes' distance moved one by 0.11 eV. No thicker slab of a metal was tested. No shift of a surface species from a free molecule was checked against measurements, and such a one also has the error of the face's vacuum level. The lines are for this coverage, and include the field of the species in the other cells. In three PBEsol tests outside metals, a quarter of the coverage moved a line by 0.14 to 0.37 eV, or 14 to 27% of the species' change to the vacuum level. A line also depends on its structure: bonds 0.02 Å shorter moved one molecule's Hf 4f by 0.22 eV.", "substrate": {"about": "Its own lines are of a hole in a supercell of 64 atoms of the bulk crystal, at the slab's calculated lattice. The scales' crystals have lattices of their own, so even a pure metal's line can differ a little from the one that sets its scale.", "binding_energy_eV": {"Ir 4f7/2": {"r²SCAN": 60.81, "RPBE": 60.81, "PBEsol": 60.81}}, "clean_face's_work_function_eV": {"r²SCAN": 5.71, "RPBE": 5.47, "PBEsol": 5.73}, "work_function_with_the_species_in_r²SCAN_eV": 6.33}, "lines": [{"line": "S 2p3/2", "atom": "S1", "which_is": "S in F2S, bonded to 2 F, and to O and Ir of the surface", "atoms_like_it_with_itself": 1, "bond_lengths_ang": {"F": [1.55, 1.58], "surface O": [1.43], "surface Ir": [2.19]}, "height_over_the_clean_face's_outermost_heavy_atom_ang": 1.1, "binding_energy_eV": {"r²SCAN": 167.52, "RPBE": 167.29, "PBEsol": 167.23}, "shifts": [{"from": "free SF4's S bonded to 4 F", "eV": {"r²SCAN": -4.17, "RPBE": -4.23, "PBEsol": -4.08}, "initial-state_part_in_r²SCAN_eV": -0.41, "final-state_part_in_r²SCAN_eV": -3.76}], "in_r²SCAN": {"bader_charge_without_and_with_the_hole_e": [2.61, 1.98], "species'_gain_of_bader_electrons_with_the_hole": 1.22, "correction_for_the_hole's_images_already_included_eV": -0.01}}, {"line": "F 1s", "atom": "F2", "which_is": "F, bonded to Ir of the surface", "atoms_like_it_with_itself": 2, "bond_lengths_ang": {"surface Ir": [1.95]}, "height_over_the_clean_face's_outermost_heavy_atom_ang": 0.7, "binding_energy_eV": {"r²SCAN": 681.84, "RPBE": 681.95, "PBEsol": 682.05}, "shifts": [{"from": "free SF4's F bonded to S (the mean of 4 such atoms, at 693.94 eV in r²SCAN, which lie from 692.80 to 695.08)", "eV": {"r²SCAN": -6.39, "RPBE": -6.29, "PBEsol": -6.1}, "initial-state_part_in_r²SCAN_eV": -2.43, "final-state_part_in_r²SCAN_eV": -3.96}], "in_r²SCAN": {"bader_charge_without_and_with_the_hole_e": [-0.58, 0.0], "species'_gain_of_bader_electrons_with_the_hole": 0.51, "correction_for_the_hole's_images_already_included_eV": -0.01}}, {"line": "F 1s", "atom": "F3", "which_is": "F in F2S, bonded to S", "atoms_like_it_with_itself": 2, "bond_lengths_ang": {"S": [1.58]}, "height_over_the_clean_face's_outermost_heavy_atom_ang": 1.6, "binding_energy_eV": {"r²SCAN": 685.89, "RPBE": 685.8, "PBEsol": 685.84}, "shifts": [{"from": "free SF4's F bonded to S (the mean of 4 such atoms, at 693.94 eV in r²SCAN, which lie from 692.80 to 695.08)", "eV": {"r²SCAN": -2.33, "RPBE": -2.43, "PBEsol": -2.31}, "initial-state_part_in_r²SCAN_eV": 0.47, "final-state_part_in_r²SCAN_eV": -2.8}], "in_r²SCAN": {"bader_charge_without_and_with_the_hole_e": [-0.68, 0.0], "species'_gain_of_bader_electrons_with_the_hole": 0.64, "range_of_the_like_atoms'_initial-state_shifts_from_this_one_eV": [0.0, 0.05], "correction_for_the_hole's_images_already_included_eV": -0.05}}, {"line": "Ir 4f7/2", "atom": "Ir4", "which_is": "surface Ir bonded to 9 Ir, and to S of the species", "atoms_like_it_with_itself": 1, "bond_lengths_ang": {"Ir": "2.69 to 2.82", "species S": [2.19]}, "height_over_the_clean_face's_outermost_heavy_atom_ang": -1.1, "binding_energy_eV": {"r²SCAN": 60.84, "RPBE": 60.81, "PBEsol": 60.8}, "shifts": [{"from": "the substrate's own line", "eV": {"r²SCAN": 0.03, "RPBE": 0.0, "PBEsol": -0.01}, "initial-state_part_in_r²SCAN_eV": -0.2, "final-state_part_in_r²SCAN_eV": 0.23}], "in_r²SCAN": {"bader_charge_without_and_with_the_hole_e": [0.01, -0.14], "correction_for_the_hole's_images_already_included_eV": 0.0}}, {"line": "O 1s", "atom": "O5", "which_is": "surface O bonded to S of the species", "atoms_like_it_with_itself": 1, "bond_lengths_ang": {"species S": [1.43]}, "height_over_the_clean_face's_outermost_heavy_atom_ang": 1.5, "binding_energy_eV": {"r²SCAN": 531.17, "RPBE": 531.15, "PBEsol": 531.24}, "in_r²SCAN": {"bader_charge_without_and_with_the_hole_e": [-1.23, -0.74], "correction_for_the_hole's_images_already_included_eV": -0.04}}, {"line": "Ir 4f7/2", "atom": "Ir6", "which_is": "surface Ir bonded to 9 Ir, and to F of the species", "atoms_like_it_with_itself": 2, "bond_lengths_ang": {"Ir": "2.65 to 2.76", "species F": [1.93]}, "height_over_the_clean_face's_outermost_heavy_atom_ang": -1.2, "binding_energy_eV": {"r²SCAN": 60.82, "RPBE": 60.83, "PBEsol": 60.84}, "shifts": [{"from": "the substrate's own line", "eV": {"r²SCAN": 0.01, "RPBE": 0.02, "PBEsol": 0.04}, "initial-state_part_in_r²SCAN_eV": 0.01, "final-state_part_in_r²SCAN_eV": 0.0}], "in_r²SCAN": {"bader_charge_without_and_with_the_hole_e": [0.32, 0.14], "range_of_the_like_atoms'_initial-state_shifts_from_this_one_eV": [0.0, 0.2], "correction_for_the_hole's_images_already_included_eV": 0.0}}], "agreement_of_the_functionals": {"shifts_whose_sign_they_agree_on": 3, "shifts_whose_sign_they_disagree_on": 0, "other_shifts_within_0.1_eV_of_zero_in_one_or_more": 2, "their_mean_span": "0.12 eV, or 5% of the shifts' mean size"}, "clean_face's_top_atoms'_binding_energies_in_r²SCAN_eV": ["O bonded to 3 Ir, 0.0 Å deep: 530.22", "Ir bonded to O and 9 Ir, 1.2 Å deep: 60.71", "Ir bonded to 9 Ir, 1.3 Å deep: 60.08", "Ir bonded to 12 Ir, 3.4 Å deep: 60.88"], "structure": {"about": "In Å, with z along the outward normal. The atoms with lines are numbered, and the rest of the species and the slab's nearest atoms follow.", "cell_ang": [[10.844, 0.0, 0.0], [-5.422, 9.391, 0.0], [0.0, 0.0, 20.0]], "atoms": ["S1 0.00 0.00 0.00", "F2 2.79 0.45 -0.36", "F3 -1.48 0.02 0.57", "Ir4 -0.01 0.45 -2.14", "O5 0.57 -1.22 0.46", "Ir6 1.36 2.84 -2.30", "F 1.42 3.02 -0.39", "F 0.46 1.11 0.97", "Ir 2.75 0.47 -2.31", "Ir 1.35 1.26 -4.44", "Ir 2.70 3.60 -4.50", "Ir 0.02 3.59 -4.49", "Ir -1.34 -1.87 -2.36", "Ir -2.71 0.51 -2.30", "Ir -1.40 2.78 -2.28", "Ir 2.66 5.24 -2.28", "Ir 0.05 5.23 -2.28", "Ir 4.11 2.80 -2.30", "Ir 1.36 -1.92 -2.36", "Ir -1.35 1.26 -4.48", "Ir 0.00 -1.08 -4.51", "O 4.05 4.41 -1.05", "O 6.77 -0.33 -1.03", "O -1.33 4.41 -1.06", "Ir 5.41 0.50 -2.29", "Ir 4.04 -1.86 -2.35"]}, "run_times": ["the ground state of a slab in VASP, in PBEsol and then RPBE and then r²SCAN (73 atoms): 3,037 s on 16 vCPUs (Intel Xeon).", "a core hole of a slab in VASP, in PBEsol and then RPBE and then r²SCAN, 6 runs (73 atoms): 1,740 to 2,662 s each on 16 vCPUs (AMD EPYC, Intel Xeon)."]}